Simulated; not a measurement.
{"formula": "MgHg(SO4)2", "space_group": "C2/m", "property": "refractive index and optical absorption", "method": {"name": "r²SCAN by independent particles, moved to HSE06's gap, without excitons, local fields, phonons or spin–orbit coupling", "program": "our DFT code", "known_error": "In our tests on 54 crystals with direct gaps over 1.2 eV, it missed the refractive index measured below the gap by 3% on average, while Abbe numbers were about a quarter too high, and absorption near the edge was often only half the measured."}, "notes": ["If p, d or f levels of Hg form a band edge, spin–orbit coupling mixes them, which can brighten a weak or forbidden transition, though not one that parity forbids, and can shrink the spread between polarisations.", "The remaining notes are on the crystal's structure and ground state.", "The gap in r²SCAN is typically 20 to 30% too narrow, by our tests."], "structure": {"cell": {"a": 8.257, "b": 5.309, "c": 7.177, "beta": 96.14}, "sites": [["Mg", "2a", 0, 0, 0], ["Hg", "2c", 0, 0, 0.5], ["S", "4i", 0.3379, 0, 0.7768], ["O", "4i", 0.2247, 0, 0.918], ["O", "4i", 0.252, 0, 0.5808], ["O", "8j", 0.0583, 0.2723, 0.2071]], "relaxed_in": "r²SCAN", "starting_structure": "a guess, made by putting other elements into another crystal's structure, and relaxing or resizing it with learned potentials"}, "values": {"refractive_index_at_long_wavelengths": 1.67, "electronic_permittivity": 2.78, "refractive_index_at_589_nm": 1.68, "refractive_index_at_589_nm_by_polarisation": {"along b": 1.64, "at 9° from c": 1.67, "nearly perpendicular to the bc plane": 1.74}, "birefringence_at_long_wavelengths": 0.085, "birefringence_at_589_nm": 0.094, "abbe_number": 53, "onset_of_direct_absorption_at_1_per_μm_eV": 5.33, "onset_above_band_gap_eV": 0.73, "onset_of_direct_absorption_at_10_per_μm_eV": 5.94, "direct_absorption_at_589_nm_per_μm": 0, "efficiency_of_an_ideal_solar_cell_0.5_μm_thick_by_direct_absorption_percent": 0.0}, "ground_state": {"method": "r²SCAN", "program": "our DFT code", "energy_above_hull_meV_per_atom": 0, "magnetic_order": "none"}, "repeats": [{"of": "an absorption spectrum", "report": ["Optical spectrum by independent particles, in VASP with r²SCAN, on the structure that r²SCAN relaxed in our DFT code, without excitons, local fields, phonons or spin–orbit coupling. It takes from our DFT code what the highest bands add to ε₁. VASP's own direct gap at our DFT code's k-point is 3.46 eV, against 3.49 in our DFT code. VASP's spectrum is moved to the first run's gaps in HSE06, which weren't repeated here.", "It gives: Kane energy of the transition across the least direct gap, 0.00 eV; photon energy at which absorption reaches 1 per μm, 5.31 eV; height of the onset of absorption above the band gap, 0.72 eV; absorption coefficient at 589 nm, 0.00 per μm; spread of the onset of absorption between polarisations, 0.17 eV; refractive index at 589 nm, 1.68; birefringence at 589 nm, 0.095; electronic permittivity by independent particles, 2.77; Abbe number, 53.6; long-wave birefringence by independent particles, 0.086; limiting solar efficiency of a film 500 nm thick, 0.0%."]}], "notes_on_the_results": {"notes": ["Every transition is moved up by 1.31 eV, which makes the least direct gap 4.80 eV, as in HSE06. The band gap in HSE06 is 4.60 eV, and without phonons nothing is absorbed between the two.", "The transition across r²SCAN's least direct gap, at Γ, is forbidden or nearly so: its Kane energy 2|p|²/m is under 0.01 eV. The first transition at that point whose mean Kane energy is 1 eV or more lies 1.83 eV higher.", "Direct absorption that is under 1 per μm, but can still matter in a thick piece, begins at the least direct gap of 4.80 eV.", "Some polarisation reaches 1 per μm at 5.25 eV, and at 5.42 eV all of them do, a spread of 0.16 eV. The first polarisation lies along b and the last at 22° from a, 90° apart.", "Up to 12 eV, the mean ε₂, smoothed by 0.1 eV, has peaks of 1.9 at 6.2 eV, 1.1 at 7.7 eV and 1.4 at 8.7 eV.", "The onsets share the error of HSE06's gap. In our tests on crystals other than halides to which it gave 4 to 6 eV, HSE06 missed 14 measured band gaps by 0.4 eV on average, nearly always too narrow, and 28 edges of absorption by as much, either way."]}, "run_times": {"this_property": ["Our DFT code, HSE06 single point with band energies (12 atoms, 36 k-points, bands at 4 k-points): 14 s on 16 vCPUs (AMD EPYC).", "Our DFT code, r²SCAN single point with independent-particle optics (12 atoms, 120 k-points, 60-point k-mesh for the optics, 80 bands, k·p interpolation between the k-points): 60 s on 4 vCPUs (Intel Xeon).", "Our DFT code, r²SCAN single point with independent-particle optics (12 atoms, 120 k-points, 1 k-point for the optics, 19 empty bands): 21 s on 4 vCPUs (Intel Xeon).", "Together these used 9.1 vCPU-minutes."]}}